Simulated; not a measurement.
{"formula": "SrB5O7F3", "space_group": "Cmc2_1", "property": "electric field gradients and quadrupole couplings", "method": {"name": "r²SCAN", "program": "dft", "known_error": "In our tests on 74 crystals, 83 quadrupole couplings of various elements lay typically 10% from the measured ones, and within 25% four times in five, though small ones can be far off."}, "notes": ["The gradients are for atoms at rest. Vzz is the tensor's principal value of largest size. A coupling is the size of eQVzz/h, for the isotope's tabulated quadrupole moment Q (Stone, IAEA, INDC(NDS)-0833, 2021). A site's number counts its element's sites in the structure's order.", "The remaining notes are on the crystal's structure and ground state.", "The gap in r²SCAN is typically 20 to 30% too narrow, by our tests."], "caution": "Some of these results are doubtful; see the notes after them.", "values": {"sites": {"Sr": {"Vzz_1e21_V_per_m2": 3.18, "asymmetry": 0.01, "isotope": "87Sr", "quadrupole_coupling_size_MHz": 23.5, "highest_NQR_line_MHz": 3.91}, "B1": {"Vzz_1e21_V_per_m2": -0.64, "asymmetry": 0.74, "Vzz_axis": "along a", "isotope": "11B", "quadrupole_coupling_size_MHz": 0.624, "highest_NQR_line_MHz": 0.339}, "B2": {"Vzz_1e21_V_per_m2": 0.64, "asymmetry": 0.91, "Vzz_axis": "at 49° to its shortest bond (to F)", "isotope": "11B", "quadrupole_coupling_size_MHz": 0.624, "highest_NQR_line_MHz": 0.353}, "B3": {"Vzz_1e21_V_per_m2": 2.49, "asymmetry": 0.09, "Vzz_axis": "at 89° to its shortest bond (to O)", "isotope": "11B", "quadrupole_coupling_size_MHz": 2.45, "highest_NQR_line_MHz": 1.23}, "O1": {"Vzz_1e21_V_per_m2": -13.1, "asymmetry": 0.09, "isotope": "17O", "quadrupole_coupling_size_MHz": 8.13, "highest_NQR_line_MHz": 2.44}, "O2": {"Vzz_1e21_V_per_m2": 8.48, "asymmetry": 0.29, "isotope": "17O", "quadrupole_coupling_size_MHz": 5.25, "highest_NQR_line_MHz": 1.55}, "O3": {"Vzz_1e21_V_per_m2": 9.46, "asymmetry": 0.23, "isotope": "17O", "quadrupole_coupling_size_MHz": 5.86, "highest_NQR_line_MHz": 1.74}, "O4": {"Vzz_1e21_V_per_m2": 9.13, "asymmetry": 0.14, "isotope": "17O", "quadrupole_coupling_size_MHz": 5.65, "highest_NQR_line_MHz": 1.69}, "F1": {"Vzz_1e21_V_per_m2": 14.9, "asymmetry": 0.02}, "F2": {"Vzz_1e21_V_per_m2": 15.2, "asymmetry": 0.08}}}, "structure": {"cell": {"a": 10.018, "b": 8.666, "c": 8.096}, "sites": [["Sr", "4a", 0, 0.2417, 0], ["B", "4a", 0, 0.1744, 0.3833], ["B", "8b", 0.1349, 0.3559, 0.5792], ["B", "8b", 0.2339, 0.2338, 0.3262], ["O", "4a", 0, 0.3082, 0.5037], ["O", "8b", 0.1145, 0.1765, 0.2761], ["O", "8b", 0.1493, 0.2881, 0.7417], ["O", "8b", 0.243, 0.3136, 0.471], ["F", "4a", 0, 0.0384, 0.481], ["F", "8b", 0.1316, 0.4806, 0.0928]], "relaxed_in": "r²SCAN", "starting_structure": "a calculated one from the Open Quantum Materials Database"}, "ground_state": {"method": "r²SCAN", "program": "dft", "energy_above_hull_meV_per_atom": 0, "magnetic_order": "none"}, "notes_on_the_results": {"notes": ["By Löwdin's projections, B1's p orbital along the axis of Vzz holds 0.57 electrons, and the two across it 0.55 each on average; B2's p orbital along the axis of Vzz holds 0.53 electrons, and the two across it 0.56 each on average; B3's p orbital along the axis of Vzz holds 0.51 electrons, and the two across it 0.62 each on average. These counts move charge from anions to cations, so they compare only between sites with like neighbours, and to about 0.03 electron. In our tests an imbalance of under 0.2 electron followed the gradient poorly.", "Where the asymmetry is near 1, Vzz's sign and axis say little.", "The remaining notes are on the crystal's structure and ground state.", "The crystal's relaxation moved far from the starting structure."]}, "run_times": {"this_property": ["r²SCAN single point with electric field gradients (32 atoms, 128 k-points): 14 s on 16 vCPUs (AMD EPYC).", "r²SCAN single point (32 atoms, 128 k-points): 22 s on 16 vCPUs (AMD EPYC).", "Together these used 9.6 vCPU-minutes."]}}